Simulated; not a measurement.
{"formula": "MoFeB", "space_group": "Pmma", "property": "magnetic ground state among collinear orders", "method": {"name": "r²SCAN", "program": "dft", "known_error": "On metals of V to Ni other than oxides and halides in our tests, it told rightly whether a magnet has a net moment or is an antiferromagnet in 82 of 96, made strong magnets' net moments 14% too large on average, and gave moments to 13 of 22 that have no magnetic order. Its competing phases and elements may have used any of our builds. Put on one zero, their energies agreed within 0.13 meV per atom in nine of ten, but about one magnetic run in fifty ended in another state."}, "notes": ["The moments are spins alone, and a site's is that within a sphere whose radius is about 0.4 of its atom's shortest bond.", "A label such as Mo1 counts that element's sites, in the structure's order.", "r²SCAN puts the magnetic metals Cr, Fe and Co too low in energy beside many of their compounds, so one that has been made can seem unstable, most of all where that element is among its competing phases.", "Plain r²SCAN's moments in the antiferromagnetic metals that we tested were about right where the measured ones are large, but 1 to 2 μB too high where those are about 2 μB or less. Plain r²SCAN also gives moments, small or large, to many metals that have no magnetic order."], "caution": "Some of these results are doubtful; see the notes after them.", "values": {"magnetic_order": "antiferromagnetic", "kind_of_order_is_decided_in_this_method": true, "net_moment_μB_per_formula_unit": 0.0, "site_moments_μB": {"Mo1": [0.06, -0.06], "Fe1": [2.02, -2.02], "Fe2": [2.11, -2.11]}, "list_of_orders": [{"order": "the ground state's order (spins opposed in all of the Fe1–Fe2 pairs at 2.56 Å, none of the Fe2–Fe2 pairs at 2.62 Å, all at 2.64 Å and all of the Fe1–Fe1 pairs at 5.66 Å)", "energy_meV_per_magnetic_atom": -116}, {"order": "spins opposed in half of the Fe1–Fe2 pairs at 2.56 Å, all of the Fe2–Fe2 pairs at 2.62 Å, all at 2.64 Å and none of the Fe1–Fe1 pairs at 5.66 Å", "energy_meV_per_magnetic_atom": -106}, {"order": "spins opposed in half of the Fe1–Fe2 pairs at 2.56 Å, all of the Fe2–Fe2 pairs at 2.62 Å, all at 2.64 Å and all of the Fe1–Fe1 pairs at 5.66 Å", "energy_meV_per_magnetic_atom": -104}, {"order": "parallel spins", "energy_meV_per_magnetic_atom": 0}]}, "structure": {"cell": {"a": 10.277, "b": 3.099, "c": 5.946}, "sites": [["Mo", "2e", 0.25, 0, 0.1447], ["Mo", "4i", 0.0454, 0, 0.7673], ["Fe", "2f", 0.25, 0.5, 0.8003], ["Fe", "4j", 0.1224, 0.5, 0.4323], ["B", "2e", 0.25, 0, 0.5517], ["B", "4j", 0.0866, 0.5, 0.0523]], "relaxed_in": "r²SCAN", "starting_structure": "a calculated one from the Alexandria database"}, "ground_state": {"method": "r²SCAN", "program": "dft", "energy_above_hull_meV_per_atom": 61}, "notes_on_the_results": {"notes": ["By their coarse meshes of k-points, the list's energies can be several meV off.", "Another structure of this formula, one built by analogy with a form of WFeB, in space group Pnma, lies 17 meV per atom below the crystal.", "Spins are opposed in all of the Fe1–Fe2 pairs at 2.55 Å and in none of the Fe2–Fe2 pairs at 2.62 Å. The spins form alternating (100) layers, 1.3 to 2.5 Å apart.", "This is the lowest state found from 34 collinear starts. The list's distances and energies, per Fe, are from rougher runs with fewer k-points, on the structure relaxed from parallel spins. With the two compared states relaxed and with the full k-points, this state lies 119 meV per Fe below parallel spins. The list leaves out further states, from −99 up.", "By our own fit to the orders' energies, the couplings compete. So a non-collinear order, which this search leaves out, may be lower."]}}